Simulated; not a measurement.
{"formula": "BaTeF6", "space_group": "Fdd2", "property": "electronic permittivity and Born charges", "method": {"name": "HSE06 perturbation theory, with the ions held, on the structure from r²SCAN", "program": "dft", "known_error": "In our tests of HSE06 on 19 crystals without moments, the electronic permittivity was typically 2% from the measured one, and at worst 35% too low."}, "notes": ["The indices and the reflectance, at normal incidence, hold well below the gap and above the vibrations, and the polarisability is by Clausius and Mossotti's relation. A single permittivity is a mean over directions, and the single index and the reflectance follow from the mean electronic permittivity. The principal indices are listed lowest first, and the birefringence is their spread.", "Tensors have x along a and y in the plane of a and b, and a Born tensor is that of the atom at its site's listed position, with a row for each direction of the field. An element's sites are numbered in the structure's order.", "The structure's stability wasn't tested in HSE06.", "The values leave out spin–orbit coupling.", "The remaining notes are on the crystal's structure and ground state.", "The gap of a halide in r²SCAN is typically 25 to 35% too narrow, by our tests.", "With spin–orbit coupling a gap in r²SCAN is usually too narrow, so it needn't be nearer the real one than the gap without."], "caution": "The crystal's structure or ground state is in some doubt; see the notes after the results.", "values": {"electronic_permittivity": 2.38, "refractive_index": 1.54, "principal_refractive_indices": [1.528, 1.548, 1.551], "birefringence": 0.023, "reflectance_below_the_gap": 0.045, "electronic_polarisability_Å3_per_formula_unit": 9.69, "electronic_permittivity_tensor": [[2.4, 0, 0], [0, 2.4, 0], [0, 0, 2.33]], "born_charges_e": [{"site": "Ba", "mean": 2.77, "tensor": [[2.8, 0.17, -0.11], [0.09, 2.78, 0], [-0.05, 0.06, 2.72]]}, {"site": "Te", "mean": 4.16, "tensor": [[4.29, -0.31, -0.32], [-0.24, 4.28, -0.36], [-0.38, -0.39, 3.91]]}, {"site": "F1", "mean": -1.19, "tensor": [[-1.66, 0.12, 0.81], [0.03, -0.53, -0.08], [0.55, -0.09, -1.36]]}, {"site": "F2", "mean": -1.14, "tensor": [[-1.99, 0.07, -0.38], [-0.03, -0.49, -0.05], [-0.63, 0, -0.94]]}, {"site": "F3", "mean": -1.13, "tensor": [[-0.67, 0.27, -0.07], [0.18, -1.96, 0.32], [-0.07, 0.53, -0.78]]}, {"site": "F4", "mean": -1.35, "tensor": [[-1.31, 0, 0.18], [-0.02, -1.53, -0.14], [0.2, -0.13, -1.19]]}, {"site": "F5", "mean": -0.97, "tensor": [[-0.77, 0.16, 0.25], [0.18, -1.05, -0.39], [0.23, -0.33, -1.08]]}, {"site": "F6", "mean": -1.16, "tensor": [[-0.69, -0.26, 0.25], [-0.34, -1.5, 0.72], [0.25, 0.47, -1.28]]}]}, "structure": {"cell": {"a": 15.105, "b": 15.254, "c": 8.956}, "sites": [["Ba", "16b", 0.0766, 0.116, 0], ["Te", "16b", 0.1061, 0.1433, 0.5613], ["F", "16b", 0.0053, 0.1584, 0.7067], ["F", "16b", 0.0186, 0.3932, 0.7512], ["F", "16b", 0.0848, 0.2657, 0.4949], ["F", "16b", 0.0831, 0.4482, 0.4594], ["F", "16b", 0.0901, 0.4572, 0.9697], ["F", "16b", 0.1096, 0.2992, 0.9553]], "relaxed_in": "r²SCAN", "starting_structure": "a measured one from the Crystallography Open Database"}, "ground_state": {"method": "r²SCAN", "program": "dft", "energy_above_hull_meV_per_atom": 0, "magnetic_order": "none"}, "notes_on_the_results": {"notes": ["The remaining notes are on the crystal's structure and ground state.", "The ground state's band edges weren't searched for again with spin–orbit coupling, so its gap with that may be too wide."]}, "run_times": {"this_property": ["HSE06 single point (32 atoms, 9 k-points): 32 s on 16 vCPUs (AMD EPYC).", "HSE06 DFPT permittivity and Born charges with their ground state (32 atoms, 9 k-points, further k-points of its own for the field's response): 81 s on 32 vCPUs (AMD EPYC).", "Together these used 52 vCPU-minutes."]}}